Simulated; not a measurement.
{"formula": "CoRh2O4", "space_group": "Fd-3m", "property": "magnetic ordering temperature, exchange couplings and magnons", "method": {"name": "r²SCAN+U (U = 2.3 eV on Co) fit to collinear orders' energies, with a classical Monte Carlo", "program": "The DFT code and UppASD 6.0.2", "known_error": "On oxides and fluorides with a U it was mostly too low, and came within a quarter of the measured ordering temperature for 7 of 9 in our first test but only 1 of 11 in a second, where it gave 0.1 to 2 times the measured one, and it was far too high for a ferromagnetic iodide."}, "notes": ["The couplings are from the energies of collinear orders, with the relaxed crystal held. 9 runs were made, in cells of up to 28 atoms. The k-meshes have 32 to 64 points.", "The magnons are from linear spin-wave theory without anisotropy.", "The Curie–Weiss temperature is much rougher than an ordering temperature, and can have the wrong sign where couplings compete.", "A coupling's neighbours are the number of such pairs that an atom of its first site has, on average.", "With the same couplings, quantum spins S would have mean-field and Curie–Weiss temperatures (S + 1)/S times as large as these classical ones.", "With a U the couplings and magnons may still be too strong. Classical spins order too low, which can hide that in the temperature.", "The remaining notes are on the crystal's structure and ground state.", "In our tests on oxides, the gap in r²SCAN with a U missed measured ones by 0.5 eV on average, and was about as often too wide as too narrow.", "r²SCAN+U can choose the wrong magnetic order, or give one to a crystal that really has none."], "caution": "Some of these results are doubtful; see the notes after them.", "values": {"neel_temperature_K": 20, "mean_field_temperature_K": 28, "curie_weiss_temperature_K": -19, "model_keeps_the_order": true, "magnon_bandwidth_meV": 5.1, "fastest_magnon_speed_km_per_s": 1.6, "mean_spins_with_what_they_induce_μB": {"Co": 3.0}, "chief_couplings": [{"pair": "Co–Co", "distance_Å": 3.69, "neighbours": 4, "spins": "opposed", "J_meV": -1.51}, {"pair": "Co–Co", "distance_Å": 6.03, "neighbours": 12, "spins": "parallel", "J_meV": 0.1}]}, "measured": ["The measured magnetic order of its Co atoms is antiferromagnetic, with two opposed sublattices, k = (0, 0, 0), at 4 K, by neutron diffraction, on a powder (Ge et al., arXiv:1706.05881, 2017).", "The measured Néel temperature of its Co atoms is 25.7 K, by heat capacity, on a polycrystal (Ge et al., arXiv:1706.05881, 2017).", "The measured Weiss temperature is −35.8 K, from the magnetic susceptibility, on a polycrystal (Ge et al., arXiv:1706.05881, 2017).", "The measured top of the magnon band is about 3.8 meV, at 4 K, by inelastic neutron scattering, on a powder (Ge et al., arXiv:1706.05881, 2017).", "A real order can be non-collinear, or repeat over a longer distance than any of the few arrangements that are calculated.", "A measured Weiss temperature is the intercept of a fit, and depends on the range that is fitted and on the crystal field as well as on the exchange.", "A measured magnon band includes the anisotropy, and may be that of a non-collinear order.", "Measured: Curie-Weiss temperature -35.8 K (for Co, from the magnetic susceptibility, on a polycrystal).", "Measured: Curie-Weiss temperature -31 K (spinel).", "Measured: Néel temperature 27 K."], "structure": {"origin_choice": 2, "cell": {"a": 8.528}, "sites": [["Co", "8a", 0.125, 0.125, 0.125], ["Rh", "16d", 0.5, 0.5, 0.5], ["O", "32e", 0.26, 0.26, 0.26]], "relaxed_in": "r²SCAN+U (U = 2.3 eV on Co)", "starting_structure": "a calculated one from the Materials Project"}, "ground_state": {"method": "r²SCAN+U", "program": "dft", "energy_above_hull_meV_per_atom": 0, "magnetic_order": "antiferromagnetic"}, "notes_on_the_results": {"notes": ["They are fitted to E = −Σ J e·e over pairs of unit vectors, so a positive J favours parallel spins. There are 3 couplings, out to 7.1 Å, which take in those of longer bonds. Of the couplings, 1 is too small to tell from none, and taken as none. The fit misses the energies by 0.29 meV per spin, where those energies span 6.3 meV per spin. So large a misfit could hide weak couplings that matter, so the results are rough.", "All of one atom's couplings add up to: Co +7.26 meV. In such a sum each counts as positive where it favours this order. In the model, parallel spins lie 6.0 meV per spin above this order, with the structure held.", "In the model this order is stable against every small turn, so no spiral, canting or other order lies lower."]}, "run_times": {"this_property": ["r²SCAN+U single point, 9 runs (spin-polarised): from 14 s (14 atoms, 4×4×4 k-mesh) to 73 s (28 atoms, 36 k-points) on 4 vCPUs, summing to 6.3 min.", "UppASD, classical Heisenberg Monte Carlo temperature scan with the model's ground state and spin waves (2 spins and 16 couplings per cell, supercells of some thousands of spins): 24 s on 16 vCPUs (AMD EPYC).", "Together these used 32 vCPU-minutes."]}}